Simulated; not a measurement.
{"formula": "CaPbHgO4", "space_group": "P2/m", "property": "band gap", "method": {"name": "HSE06, without phonons or spin–orbit coupling, but for the values that name the coupling", "program": "dft", "known_error": "In our tests on 150 semiconductors to which it gave 1 to 4 eV, HSE06 missed the measured gap by 0.3 eV on average, and was up to about 1 eV too narrow in ionic ones."}, "notes": ["The change that spin–orbit coupling makes to the gap is from HSE06 made self-consistent with it.", "Coordinates of k are in the reciprocal axes of the conventional cell."], "structure": {"cell": {"a": 5.778, "b": 3.385, "c": 10.013, "beta": 90.55}, "sites": [["Ca", "2m", 0.0643, 0, 0.6817], ["Pb", "1b", 0, 0.5, 0], ["Pb", "1h", 0.5, 0.5, 0.5], ["Hg", "2m", 0.437, 0, 0.1775], ["O", "2m", 0.2291, 0, 0.9465], ["O", "2m", 0.2553, 0, 0.4617], ["O", "2n", 0.1431, 0.5, 0.1981], ["O", "2n", 0.3521, 0.5, 0.6963]], "relaxed_in": "r²SCAN", "starting_structure": "a calculated one, made by putting other elements into a structure from the Materials Project or the Crystallography Open Database and relaxing it with the learned potential PET-OMat"}, "values": {"band_gap_eV": 1.42, "gap_type": "indirect", "valence_top_at": "zone-boundary point k = (0.5, 0.5, −0.5)", "conduction_bottom_at": "Γ", "least_direct_gap_eV": 1.69, "least_direct_gap_at": "Γ", "band_gap_with_spin_orbit_eV": 1.38, "least_direct_gap_with_spin_orbit_eV": 1.68}, "ground_state": {"method": "r²SCAN", "program": "dft", "energy_above_hull_meV_per_atom": 37, "band_gap_eV": 0.66, "band_gap_with_spin_orbit_eV": 0.6, "magnetic_order": "none"}, "run_times": {"this_property": ["HSE06 single point with band energies, 2 runs (14 atoms): 6 s (30 k-points, bands at 1 k-point) and 12 s (72 k-points, bands at 4 k-points) on 16 vCPUs (AMD EPYC).", "HSE06+SOC single point with band energies (14 atoms, 30 k-points, bands at 1 k-point): 2.1 min on 16 vCPUs (Intel Xeon).", "Together these used 39 vCPU-minutes."]}}